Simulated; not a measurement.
{"formula": "CsFePuS3", "space_group": "P2_1/m", "property": "relaxed structure and formation energy", "method": {"name": "r²SCAN+rVV10", "program": "dft", "known_error": "On compounds of Pa to Cm in our tests, with or without rVV10, it missed over 50 measured formation enthalpies by 0.07 to 0.08 eV per atom and 147 volumes by 2.2% on average."}, "notes": ["The values with spin–orbit coupling rest on a further run, with no atom moved and the spins started along c. All the others leave it out. With Pa to Cm we haven't tested the coupling's effect on the formation energy against measurement, and it can differ much between functionals and between programs.", "The hull is built from a list of measured and predicted phases of these elements, in the same method. Most of those were relaxed by a learned potential and then loosely by DFT, which in a few left the potential's cell as it was.", "In our tests the cohesive energies of 22 transition metals missed by 0.4 eV per atom on average, and a compound carries its elements' errors in proportion.", "In our tests the cohesive energies of Th to Cm missed by up to 1 eV per atom.", "The density takes Pu's mass number as 244.", "A label such as S1 counts that element's sites, in the structure's order.", "Our list of phases has no other structure of this formula, so none was compared.", "A partly filled 5f shell has several states in r²SCAN, and a calculation can end in one that is up to 0.1 eV per atom above the lowest, with another gap and another ranking of the magnetic orders.", "The moments on plutonium are the spins alone, without the orbital moment, which opposes the spin and is usually as large or larger. The real moments on plutonium, and their order, may be quite different, or they may vanish. With five 5f electrons plutonium's real moment is about 1 μB at most, and with six it is zero, so a larger spin here doesn't mean a larger real moment.", "Plutonium has no stable isotope, so this crystal is radioactive.", "r²SCAN+rVV10 can give a metal moments that are too large, or that the real one lacks, and can choose the wrong order.", "r²SCAN puts the magnetic metals Cr, Fe and Co too low in energy beside many of their compounds, so this crystal's energy above the hull may be too high."], "caution": "Some of these results are doubtful; see the notes after them.", "values": {"formation_energy_eV_per_atom": -1.489, "energy_above_hull_meV_per_atom": 34, "cohesive_energy_eV_per_atom": 4.59, "band_gap_eV": 0.0, "states_at_fermi_level_per_eV_per_atom": 0.12, "unenhanced_sommerfeld_coefficient_mJ_per_K2_per_mol_of_atoms": 0.29, "density_g_per_cm3": 5.15, "volume_Å3_per_atom": 28.43, "magnetic_order": "ferrimagnetic", "kind_of_order_is_decided_in_this_method": false, "net_moment_μB_per_formula_unit": 1.0, "formation_energy_with_spin_orbit_eV_per_atom": -1.483, "band_gap_with_spin_orbit_eV": 0.0, "states_at_fermi_level_with_spin_orbit_per_eV_per_atom": 0.16, "dimensions_of_bonding": 3, "is_polar": false, "nearest_neighbours_Å": {"Fe–S": 2.29, "Pu–S": 2.75, "Cs–S": 3.49}, "neighbours": {"Cs": "7 S at 3.49 to 3.59 Å", "Fe": "4 S (1 at 2.29, 1 at 2.32 and 2 at 2.43 Å) and 2 Fe at 2.68 Å [FeS₄ tetrahedron]", "Pu": "6 S at 2.75 to 2.81 Å [PuS₆ octahedron, angles 85 to 95°]", "S1": "1 Fe at 2.29 Å, 2 Pu at 2.78 Å and 3 Cs (1 at 3.58 and 2 at 3.59 Å)", "S2": "3 Pu (2 at 2.75 and 1 at 2.76 Å) and 2 Cs at 3.49 Å", "S3": "3 Fe (1 at 2.32 and 2 at 2.43 Å), 1 Pu at 2.81 Å and 2 Cs at 3.56 Å"}, "shortest_distances_of_other_pairs_Å": {"Fe–Pu": 3.44}, "lowest_mixture_of_other_formulas": [{"formula": "CsFe2S3", "space_group": "Cmcm", "share_of_atoms": 0.4, "formation_energy_eV_per_atom": -0.954, "structure_is_from": "the Materials Project"}, {"formula": "CsPuS2", "space_group": "R-3m", "share_of_atoms": 0.4, "formation_energy_eV_per_atom": -1.953, "structure_is_by_analogy": true}, {"formula": "Pu2S3", "space_group": "Pnma", "share_of_atoms": 0.167, "formation_energy_eV_per_atom": -2.157, "structure_is_by_analogy": true}, {"formula": "Fe", "share_of_atoms": 0.033}], "energy_above_that_mixture_meV_per_atom": 34}, "structure": {"cell": {"a": 9.479, "b": 4, "c": 9.612, "beta": 110.6}, "sites": [["Cs", "2e", 0.2067, 0.25, 0.2347], ["Fe", "2e", 0.0712, 0.25, 0.5898], ["Pu", "2e", 0.6679, 0.25, 0.1555], ["S", "2e", 0.127, 0.25, 0.8416], ["S", "2e", 0.5326, 0.25, 0.8495], ["S", "2e", 0.8126, 0.25, 0.4659]], "relaxed_in": "r²SCAN+rVV10", "before_relaxation": {"source": "a calculated one from the Alexandria database", "space_group": "P2_1/m", "cell": {"a": 9.506, "b": 3.981, "c": 9.696, "beta": 111.56}, "sites": [["Cs", "2e", 0.2109, 0.25, 0.2414], ["Fe", "2e", 0.0676, 0.25, 0.5912], ["Pu", "2e", 0.67, 0.25, 0.1531], ["S", "2e", 0.1293, 0.25, 0.8437], ["S", "2e", 0.5286, 0.25, 0.8533], ["S", "2e", 0.8153, 0.25, 0.4588]]}}, "notes_on_the_results": {"notes": ["DFT reaches this structure both by itself and after a learned potential has taken the relaxation's first steps. No distortion of lower symmetry was looked for, except any that an order of spins or orbitals brings, so the crystal may be unstable against one.", "The states at the Fermi level are averaged over about 0.1 eV. Its bands overlap so little that this average may be what gives it most of them, so they and the Sommerfeld coefficient are only rough.", "Through its 4 S, Fe shares edges with 2 Fe and 2 Pu, and corners with 2 Fe (Fe–S–Fe 111°) and 1 Pu. Through its 6 S, Pu shares edges with 2 Fe and 4 Pu, and a corner with 1 Fe. That count leaves out Cs.", "The formation energy is relative to bcc Cs, ferromagnetic bcc Fe, distorted δ-Pu (not its usual form, antiferromagnetic in r²SCAN+rVV10, unlike the real metal) and orthorhombic S₈.", "The magnetic order is undecided, since the lowest states are too close to rank with confidence.", "Any gap is under 0.05 eV, as the valence and conduction bands touch or nearly do. They are at most 0.04 eV apart. r²SCAN puts the filled 5f levels of plutonium too high and the empty ones too low, which can close a gap, and then makes its magnetic order unreliable.", "With spin–orbit coupling it has no gap, as the valence and conduction bands, of both spins together, touch.", "Its bands, in r²SCAN+rVV10, touch or overlap only slightly, and that functional can close a real gap."]}, "run_times": {"relaxation_and_ground_state": ["The learned potential PET-OMat, first guess at the structure, which DFT may not use (12 atoms): 9 s on 4 vCPUs (AMD EPYC).", "r²SCAN+rVV10 single point, 2 runs (12 atoms, 32 k-points, spin-polarised): 2.9 to 3.3 min each on 4 vCPUs (Intel Xeon).", "r²SCAN+rVV10 single point, 33 runs (spin-polarised): from 39 s (12 atoms, 120 k-points, light settings) to 8.2 min (24 atoms, 60 k-points, light settings) on 16 vCPUs, summing to 75 min.", "r²SCAN+rVV10 relaxation, 4 runs (spin-polarised, 7 steps): from 3.6 min (12 atoms, 48 k-points) to 18 min (24 atoms, 30 k-points) on 16 vCPUs (Intel Xeon), summing to 38 min.", "r²SCAN+rVV10 single point with band energies, 3 runs (12 atoms, 240 k-points, spin-polarised): from 2.0 min (bands at 5 k-points) to 4.5 min (bands at 36 k-points) on 16 vCPUs (Intel Xeon), summing to 10 min.", "r²SCAN+rVV10 single point with density of states (12 atoms, 63 k-points, 504-point k-mesh for the density of states, spin-polarised): 3.2 min on 16 vCPUs (Intel Xeon).", "r²SCAN+rVV10+SOC single point with density of states (12 atoms, 63 k-points, 504-point k-mesh for the density of states): 7.3 min on 16 vCPUs (Intel Xeon).", "r²SCAN+rVV10+SOC single point with band energies (12 atoms, 63 k-points, bands at 19 k-points): 5.9 min on 16 vCPUs (Intel Xeon).", "Together these used 38 vCPU-hours."]}}